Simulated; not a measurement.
{"conductor": "Cu2Al3 (D513)", "space_group": "P-3m1 (164)", "shape": "a free-standing wire along [10-10]", "atoms_in_the_bare_cut's_repeat": "Al5Cu4", "nominal_diameter_nm_at_r²SCAN's_lattice": 0.48, "series": ["The wires of Cu2Al3 (D513) along [10-10]"], "about": "The ballistic conductance counts the channels that are open along the current, with the atoms at rest. It's the most that this perfect periodic structure could pass, with ideal contacts, and isn't a resistivity: a real line conducts far less once it's longer than a mean free path, and roughness can scatter its surface's states most.", "method": "Plane-wave PAW DFT in VASP, in r²SCAN, PBEsol and RPBE, at 450 eV, with the datasets Al and Cu, about 11 Å of vacuum and no dipole correction. The structure is r²SCAN's, and in PBEsol and RPBE it's scaled evenly to that method's own bulk volume, without being relaxed again. The self-consistent run, which gives the work function, has a Gaussian smearing of 0.06 eV, and k-points that span 60 Å or more. In its fixed potential we took the bands and their slopes at 44 k-points in r²SCAN, on a mesh that is 8 times as fine near the Fermi level. Our own script then continued each level linearly across its cell of that mesh, found the chemical potential at 300 K, and averaged the number of open channels over the electrons' energies. The bulk's values are calculated likewise, along the same direction. The nominal diameter and cross-section are those of a cylinder that holds the conductor's atoms at the bulk's mean volume for an atom. The excess energy is at 0 K, over as much of the bulk crystal as its atoms make, with the rest as Cu metal. That is a lower bound, as the conductor may form a richer compound before it can stand beside that element. 1 fΩ m² is 10⁻¹⁵ Ω m², and one quantum is 77.5 µS.", "structure_found_by": "Of the round cuts of about this diameter through the crystal, we took the one that breaks the fewest bonds for its girth and keeps near the formula, by a count of bonds and not by DFT. It keeps r²SCAN's bulk lattice along its axis, in the shortest repeat. PBEsol relaxed all its atoms, both as cut and from a shaken start with no symmetry. The shaken one ended no lower, to within 5 meV, so r²SCAN then relaxed the other. Longer repeats and other packings weren't searched, so it needn't be the lowest form, and a real wire might reconstruct or break up. r²SCAN's relaxation has 0.1 eV of smearing, and k-points that span 80 Å or more. With those it also tried a start with parallel moments and one with mixed signs. No moment of 0.1 μB stayed that lowers the cell by 3 meV, so the final runs start with no spin. r²SCAN was also searched again with its final run's settings, from parallel and mixed moments, and the lowest settled state is taken if it's over 3 meV lower, in that method alone and with no further relaxation.", "tests": "Our sums gave free electrons' exact conductance within 1% in one, two and three dimensions, but they can miscount at a node or a small gap, usually upwards, unless the mesh there is very fine. Several metals' bulk conductances are within about 1% of those that a second code, our DFT code, gave by another method, and CoSi's and CuAl2's within 3%. A finer mesh moved most tested bulks' by at most about 1%. In six wires, of Cu, Ru, Mo, NiAl, CoSi and NbAs, a cutoff of 600 eV, 5 Å more vacuum or denser k-points in the self-consistent run moved r²SCAN's conductance by at most 1.3%, its excess energy by 0.2% and its work function by 0.09 eV (2%). Two other settings matter more. ", "lab_check": "The conductance hasn't been checked against measurements. The work functions missed our check, on 24 clean faces of ten elements, in films of 1.5 nm or more, against Derry, Kern and Worth's recommended values (as arXiv:1902.07811 quotes them). On average r²SCAN's were 0.28 eV (5.9%) off, PBEsol's 0.20 eV (4.2%) and RPBE's 0.41 eV (8.7%), mostly too low, where our mark was 5%. Their changes between faces were 38 to 43% off, against a mark of 35%, though about 89% had the right sign.", "doubts": ["Some of these results are doubtful; see the notes after them."], "results": {"r²SCAN": {"ballistic_conductance_along": {"[10-10]": {"in_quanta_of_2e2_over_h": 2.0, "per_area_of_the_cross_section_per_fOhm_m2": 0.842, "the_bulk's_per_fOhm_m2": 0.558, "over_the_bulk's": 1.51, "quanta_with_the_chemical_potential_shifted_by_eV": {"-0.2": 2.23, "-0.1": 1.97, "+0.1": 2.01, "+0.2": 2.28}, "conductivity_over_the_bulk's_if_all_states_had_one_lifetime": 1.16}}, "density_of_states_at_the_chemical_potential_per_eV_and_atom_of_the_conductor": 0.265, "the_bulk's_density_of_states": 0.19, "work_function_eV": 4.19, "excess_energy_eV_per_atom": 1.143, "excess_energy_per_nominal_surface_J_m2": 1.53}, "PBEsol": {"lengths_scaled_by": 1.0001, "ballistic_conductance_along": {"[10-10]": {"in_quanta_of_2e2_over_h": 2.0, "per_area_of_the_cross_section_per_fOhm_m2": 0.843, "the_bulk's_per_fOhm_m2": 0.591, "over_the_bulk's": 1.43, "quanta_with_the_chemical_potential_shifted_by_eV": {"-0.2": 3.05, "-0.1": 2.07, "+0.1": 2.09, "+0.2": 2.69}, "conductivity_over_the_bulk's_if_all_states_had_one_lifetime": 1.1}}, "density_of_states_at_the_chemical_potential_per_eV_and_atom_of_the_conductor": 0.286, "the_bulk's_density_of_states": 0.234, "work_function_eV": 4.17, "excess_energy_eV_per_atom": 1.157, "excess_energy_per_nominal_surface_J_m2": 1.55}, "RPBE": {"lengths_scaled_by": 1.0197, "ballistic_conductance_along": {"[10-10]": {"in_quanta_of_2e2_over_h": 2.0, "per_area_of_the_cross_section_per_fOhm_m2": 0.81, "the_bulk's_per_fOhm_m2": 0.618, "over_the_bulk's": 1.31, "quanta_with_the_chemical_potential_shifted_by_eV": {"-0.2": 2.97, "-0.1": 2.06, "+0.1": 2.01, "+0.2": 2.45}, "conductivity_over_the_bulk's_if_all_states_had_one_lifetime": 1.05}}, "density_of_states_at_the_chemical_potential_per_eV_and_atom_of_the_conductor": 0.289, "the_bulk's_density_of_states": 0.274, "work_function_eV": 4.03, "excess_energy_eV_per_atom": 0.889, "excess_energy_per_nominal_surface_J_m2": 1.14}}, "agreement_on_the_conductance_per_area": {"[10-10]": {"range_across_methods_as_percent_of_their_mean": 4, "it_is": "above the bulk's in every method"}}, "inside_the_wire": {"about": "In r²SCAN. The shares of the conductance along [10-10] weigh each state by its projections on the atoms' spheres, which favour d orbitals.", "a_bond_joins_atoms_of_the_ideal_cut_within_A": 3.0, "percent_of_the_bulk's_bonds_lost": 47, "mean_change_in_a_bond's_length_percent": -1.0, "widest_distance_across_between_nuclei_A": 3.4, "percent_of_atoms_that_lost_a_bond": 100, "percent_of_the_conductance_on_those": 100}, "structure_in_r²SCAN": {"repeat_A": [[7.095, 0.0, 0.0]], "currents'_directions": {"[10-10]": [1.0, 0.0, 0.0]}, "atoms_A": [["Cu", 2.656, 3.286, 7.607], ["Al", -0.05, 2.863, 5.641], ["Cu", 4.659, 2.84, 5.943], ["Al", 4.91, 3.759, 8.306], ["Cu", 6.039, 4.954, 6.501], ["Al", 3.681, 5.064, 6.216], ["Cu", 1.306, 4.891, 6.182], ["Al", 0.389, 3.757, 8.197], ["Al", 2.425, 3.011, 5.033]]}, "notes_on_the_results": {"doubts": ["An atom moved by 1.4 Å from the ideal cut, so this has partly rebuilt itself, and may no longer have the named faces or the crystal's packing."]}, "run_times": ["r²SCAN relaxation of a bulk crystal, in VASP, 3 runs (1 to 5 atoms): 18 to 263 s each on 16 vCPUs (AMD EPYC).", "r²SCAN bands of a bulk crystal, in VASP (5 atoms): 396 s on 32 vCPUs (AMD EPYC).", "PBEsol relaxation of a bulk crystal, in VASP, 4 runs (1 to 5 atoms): 5 to 96 s each on 16 vCPUs (AMD EPYC).", "PBEsol bands of a bulk crystal, in VASP (5 atoms): 164 s on 32 vCPUs (AMD EPYC).", "RPBE relaxation of a bulk crystal, in VASP, 4 runs (1 to 5 atoms): 6 to 106 s each on 16 vCPUs (AMD EPYC, Intel Xeon).", "RPBE bands of a bulk crystal, in VASP (5 atoms): 156 s on 32 vCPUs (AMD EPYC).", "PBEsol relaxation of a wire, in VASP, which ended unfinished, 3 runs (9 atoms): 204 to 352 s each on 32 vCPUs (AMD EPYC).", "PBEsol relaxation of a wire, in VASP, 2 runs (9 atoms): 20 to 197 s each on 32 vCPUs (AMD EPYC, Intel Xeon).", "r²SCAN relaxation of a wire, in VASP (9 atoms): 111 s on 32 vCPUs (Intel Xeon).", "r²SCAN single point of a wire, in VASP, 4 runs (9 atoms): 129 to 279 s each on 32 vCPUs (AMD EPYC, Intel Xeon).", "r²SCAN bands of a wire, in VASP (9 atoms): 252 s on 32 vCPUs (AMD EPYC).", "r²SCAN single point of a bulk crystal, in VASP, 2 runs (1 to 5 atoms): 20 to 534 s each on 16 vCPUs (AMD EPYC).", "PBEsol bands of a wire, in VASP (9 atoms): 145 s on 32 vCPUs (Intel Xeon).", "PBEsol single point of a bulk crystal, in VASP, 2 runs (1 to 5 atoms): 9 to 192 s each on 16 vCPUs (AMD EPYC, Intel Xeon).", "RPBE bands of a wire, in VASP (9 atoms): 204 s on 32 vCPUs (AMD EPYC).", "RPBE single point of a bulk crystal, in VASP, 2 runs (1 to 5 atoms): 11 to 305 s each on 16 vCPUs (AMD EPYC, Intel Xeon)."]}